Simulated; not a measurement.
{"formula": "MgFeRh", "space_group": "P4/nmm", "property": "relaxed structure and formation energy", "method": {"name": "r²SCAN", "program": "dft", "known_error": "On magnetic metals in our tests, it missed measured formation enthalpies by 0.08 eV per atom and volumes by 2% on average. Its competing phases and elements may have used any of our builds. Put on one zero, their energies agreed within 0.13 meV per atom in nine of ten, but about one magnetic run in fifty ended in another state."}, "notes": ["A learned potential took the relaxation's first steps, and DFT finished it. No distortion of lower symmetry was looked for, except any that an order of spins or orbitals brings, so the crystal may be unstable against one.", "The hull is built from a list of measured and predicted phases of these elements, in the same method. Most of those were relaxed by a learned potential and then loosely by DFT, which in a few left the potential's cell as it was.", "In our tests the cohesive energies of 22 transition metals missed by 0.4 eV per atom on average, and a compound carries its elements' errors in proportion.", "The states at the Fermi level are averaged over about 0.1 eV.", "The formation energy is relative to hcp Mg, ferromagnetic bcc Fe and fcc Rh.", "Our list of phases has no other structure of this formula, so none was compared.", "r²SCAN puts the magnetic metals Cr, Fe and Co too low in energy beside many of their compounds, so one that has been made can seem unstable, most of all where that element is among its competing phases. In our tests, the formation energies of CoSb, Co₂P, Zr₂Co, HfCo₂, FeGe, FeSi and Cr₃Si lay about 0.1 to 0.2 eV per atom above measured ones, but those of Pt's alloys with Cr or Fe (CrPt₃, FePt, FePt₃ and Fe₃Pt) lay about as far below.", "r²SCAN can give a metal moments that are too large, or that the real one lacks, and can choose the wrong order."], "values": {"formation_energy_eV_per_atom": -0.286, "energy_above_hull_meV_per_atom": 39, "cohesive_energy_eV_per_atom": 4.22, "band_gap_eV": 0.0, "states_at_fermi_level_per_eV_per_atom": 0.32, "unenhanced_sommerfeld_coefficient_mJ_per_K2_per_mol_of_atoms": 0.76, "density_g_per_cm3": 6.75, "volume_Å3_per_atom": 15.02, "magnetic_order": "ferromagnetic", "kind_of_order_is_decided_in_this_method": true, "net_moment_μB_per_formula_unit": 3.52, "dimensions_of_bonding": 3, "is_polar": false, "nearest_neighbours_Å": {"Fe–Rh": 2.55, "Mg–Rh": 2.68}, "neighbours": {"Mg": "4 Rh at 2.68 Å, 8 Mg (4 at 3.01 and 4 at 3.21 Å) and 1 Fe at 3.04 Å", "Fe": "5 Rh (4 at 2.55 and 1 at 2.88 Å), 8 Fe (4 at 2.59 and 4 at 3.01 Å) and 1 Mg at 3.04 Å", "Rh": "5 Fe (4 at 2.55 and 1 at 2.88 Å), 4 Mg at 2.68 Å and 4 Rh at 3.01 Å"}, "lowest_mixture_of_other_formulas": [{"formula": "MgFeRh2", "space_group": "P4/mmm", "share_of_atoms": 0.444, "formation_energy_eV_per_atom": -0.41, "structure_is_from": "OQMD"}, {"formula": "Mg2Rh", "space_group": "I4/mmm", "share_of_atoms": 0.333, "formation_energy_eV_per_atom": -0.429, "structure_is_from": "the Materials Project"}, {"formula": "Fe", "share_of_atoms": 0.222}], "energy_above_that_mixture_meV_per_atom": 39}, "structure": {"origin_choice": 2, "cell": {"a": 3.008, "c": 9.961}, "sites": [["Mg", "2c", 0.25, 0.25, 0.121], ["Fe", "2c", 0.25, 0.25, 0.426], ["Rh", "2c", 0.25, 0.25, 0.7151]], "relaxed_in": "r²SCAN", "before_relaxation": {"source": "a calculated one from the Open Quantum Materials Database", "space_group": "P4/nmm", "origin_choice": 2, "cell": {"a": 3.014, "c": 9.978}, "sites": [["Mg", "2c", 0.25, 0.25, 0.1205], ["Fe", "2c", 0.25, 0.25, 0.4283], ["Rh", "2c", 0.25, 0.25, 0.7154]]}}, "run_times": {"relaxation_and_ground_state": ["The learned potential PET-OMat, first guess at the structure, which DFT may not use (6 atoms): 9 s on 4 vCPUs (AMD EPYC).", "r²SCAN single point, 14 runs: from 6 s (6 atoms, 392 k-points, light settings) to 23 s (6 atoms, 972 k-points, spin-polarised) on 4 vCPUs, summing to 3.1 min.", "r²SCAN single point, 6 runs (spin-polarised): from 7 s (12 atoms, 216 k-points, light settings) to 31 s (24 atoms, 256 k-points) on 16 vCPUs (AMD EPYC), summing to 96 s.", "r²SCAN relaxation, 7 runs (spin-polarised): from 8 s (6 atoms, 432 k-points, 6 steps) to 35 s (24 atoms, 144 k-points, 5 steps) on 16 vCPUs (AMD EPYC), summing to 1.8 min.", "r²SCAN single point with band energies (6 atoms, 1,024 k-points, bands at 241 k-points, spin-polarised): 13 s on 16 vCPUs (AMD EPYC).", "Together these used 71 vCPU-minutes."]}}